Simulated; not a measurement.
{"material": "amorphous Be₀.₉Si₀.₁O₁.₁ on Si", "family": "amorphous insulators on silicon, germanium and other cubic channels", "design": {"channel": "Si", "host": "Be", "guest": "Si", "share": 0.1, "nitrogen": 0}, "what": "one cell of amorphous Be₀.₉Si₀.₁O₁.₁", "formula": "Be62O76Si7", "method": "Quenched from the melt with the learned potential PET-MAD, which also gave the vibrations, and relaxed with its cell in r²SCAN (our DFT code). The gap with vibrations is from one snapshot, so its difference from the gap at rest is noisy. A gap is at Γ. It passes over one filled level for every 20 anions, and up to as many empty ones that are spread over fewer than ten atoms. The optical permittivity is from r²SCAN in VASP.", "check_against_measurements": {"summary": "This method failed its check, against internal photoemission from one group on 12 channels and photoemission from seven groups on silicon. Between channels, a change in the insulator's conduction edge over the channel's valence edge was 0.68 eV off (root mean square), where 0.5 was allowed and predicting no change gives 0.70. A change of insulator was 0.69 eV off for electrons, against 0.64, and 0.87 for holes, against 0.92. Without silica, both were about twice as far off as predicting no change. Against internal photoemission, the conduction edges of insulators other than silica lay 0.5 eV too low on silicon, on average, and 0.5 eV too high on germanium. Barriers for holes were 0.7 eV too high on average, and Al₂O₃'s and HfO₂'s on silicon 0.9 to 2.3 eV too high. Nine of the alloy channels weren't compared, SiGe among them. The channel's gap, which the barrier for electrons subtracts, is unchecked, as are the density, the permittivity and the bonds.", "properties": {}}, "caveats": ["By our own rule, a cell is partly crystallised if its cations' strongest Bragg peak is over half a perfect crystal's. Glassy ones have 0.15 to 0.4 of it, and some lie between.", "The hybrid's gaps of these glasses can miss those of real films by about 2 eV either way. Silica's is 9.9 eV against a measured 8.9 (Afanas'ev and Stesmans, 2000)."], "quench_ps": 15.0, "partly_crystallised": false, "density_g_cm3": 2.493, "optical_permittivity_zz": 2.65, "gap_ev": {"r2scan": 5.577, "hse06": 6.731, "dielectric_dependent_pbe0": 8.772, "dielectric_dependent_pbe0_with_vibrations": 8.424}, "cations": {"Be": {"anions_around": 3.597, "median_bond_angstrom": 1.602}, "Si": {"anions_around": 4.0, "median_bond_angstrom": 1.635}}, "largest_force_left_ev_angstrom": 0.038, "structure_from_learned_potential": {"lattice_angstrom": [[10.968, 0.0, 0.0], [0.0, 10.968, 0.0], [0.0, 0.0, 10.968]], "sites_fractional": [["O", 0.4073, 0.7456, 0.9916], ["O", 0.7171, 0.8118, 0.2769], ["O", 0.6056, 0.2283, 0.2444], ["Be", 0.6793, 0.8288, 0.5913], ["O", 0.5987, 0.8779, 0.0754], ["O", 0.9937, 0.3115, 0.0959], ["Be", 0.9286, 0.6541, 0.8415], ["Be", 0.8169, 0.8983, 0.2434], ["O", 0.1728, 0.881, 0.2672], ["Be", 0.272, 0.6749, 0.0076], ["Be", 0.1894, 0.3756, 0.2022], ["Be", 0.7395, 0.2067, 0.9202], ["Be", 0.6605, 0.7064, 0.3511], ["Si", 0.4007, 0.7457, 0.3954], ["Be", 0.4302, 0.0645, 0.1824], ["Be", 0.3107, 0.4161, 0.98], ["Be", 0.1326, 0.781, 0.7778], ["O", 0.7877, 0.3802, 0.1955], ["Be", 0.7686, 0.5592, 0.6739], ["Be", 0.3634, 0.7419, 0.6585], ["O", 0.0978, 0.8985, 0.0436], ["Be", 0.8584, 0.4182, 0.8454], ["O", 0.522, 0.4323, 0.4701], ["O", 0.9595, 0.5171, 0.865], ["Be", 0.0739, 0.4562, 0.8101], ["Be", 0.1555, 0.48, 0.5951], ["Be", 0.7414, 0.8185, 0.7702], ["Be", 0.0134, 0.5183, 0.261], ["O", 0.7899, 0.1349, 0.7786], ["Be", 0.5652, 0.6513, 0.5584], ["Be", 0.8623, 0.3498, 0.0752], ["O", 0.8141, 0.8513, 0.636], ["O", 0.3191, 0.0867, 0.2856], ["O", 0.4557, 0.4124, 0.7119], ["O", 0.2649, 0.2442, 0.7145], ["Be", 0.5036, 0.5404, 0.7484], ["Be", 0.8992, 0.0458, 0.0577], ["O", 0.1924, 0.1234, 0.965], ["Be", 0.8149, 0.5265, 0.265], ["O", 0.242, 0.0268, 0.5982], ["O", 0.3238, 0.548, 0.951], ["O", 0.9456, 0.7191, 0.9772], ["O", 0.8726, 0.6166, 0.5735], ["O", 0.3921, 0.8891, 0.6695], ["O", 0.6312, 0.2727, 0.6334], ["O", 0.1469, 0.2473, 0.2514], ["Be", 0.9992, 0.9211, 0.4288], ["O", 0.9256, 0.2173, 0.3317], ["Be", 0.5138, 0.9427, 0.7345], ["O", 0.4739, 0.9664, 0.8993], ["Be", 0.133, 0.7248, 0.543], ["O", 0.4274, 0.6879, 0.5314], ["O", 0.3746, 0.9356, 0.1318], ["Be", 0.0961, 0.3049, 0.999], ["Be", 0.9075, 0.0722, 0.2807], ["O", 0.6175, 0.5513, 0.6469], ["O", 0.2774, 0.4526, 0.5002], ["Be", 0.8724, 0.621, 0.0583], ["Be", 0.5026, 0.0975, 0.9389], ["O", 0.3788, 0.312, 0.913], ["O", 0.2138, 0.7725, 0.6491], ["O", 0.6501, 0.7385, 0.4939], ["O", 0.3479, 0.3177, 0.3266], ["Be", 0.2044, 0.7455, 0.2363], ["Be", 0.8988, 0.3621, 0.6194], ["O", 0.8126, 0.425, 0.7117], ["Be", 0.5078, 0.2837, 0.9847], ["Be", 0.6533, 0.3317, 0.1721], ["O", 0.2261, 0.3447, 0.0651], ["Be", 0.6487, 0.4538, 0.4023], ["O", 0.2793, 0.6751, 0.3431], ["O", 0.0209, 0.4155, 0.5854], ["O", 0.3947, 0.6464, 0.7633], ["Be", 0.9743, 0.524, 0.4972], ["O", 0.997, 0.7393, 0.7413], ["O", 0.543, 0.0053, 0.2663], ["Be", 0.2097, 0.5459, 0.3938], ["Si", 0.4582, 0.8799, 0.0231], ["O", 0.9504, 0.9184, 0.2991], ["Be", 0.6275, 0.4968, 0.0069], ["Be", 0.3033, 0.2088, 0.0033], ["O", 0.9927, 0.0815, 0.1616], ["Be", 0.8762, 0.8394, 0.9814], ["O", 0.6907, 0.5645, 0.3267], ["Be", 0.9444, 0.1728, 0.464], ["O", 0.1919, 0.1968, 0.4786], ["O", 0.0176, 0.807, 0.5139], ["O", 0.7708, 0.0458, 0.2756], ["O", 0.9247, 0.4732, 0.3646], ["Be", 0.5438, 0.1646, 0.5717], ["O", 0.7665, 0.0899, 0.004], ["O", 0.509, 0.7475, 0.2977], ["O", 0.4138, 0.2292, 0.5318], ["O", 0.1498, 0.489, 0.2729], ["Be", 0.0621, 0.9386, 0.1925], ["Si", 0.2506, 0.2032, 0.3432], ["Be", 0.2584, 0.5966, 0.8153], ["O", 0.9191, 0.5838, 0.1796], ["O", 0.8045, 0.3331, 0.9456], ["O", 0.1803, 0.6909, 0.1128], ["Si", 0.641, 0.1062, 0.3146], ["Be", 0.9036, 0.1557, 0.6912], ["Be", 0.7216, 0.247, 0.521], ["O", 0.592, 0.1997, 0.8897], ["O", 0.5653, 0.5663, 0.8898], ["Be", 0.6947, 0.6258, 0.892], ["Be", 0.2962, 0.9454, 0.2825], ["Be", 0.0962, 0.7511, 0.0126], ["Be", 0.6362, 0.1707, 0.7433], ["O", 0.8651, 0.2256, 0.571], ["O", 0.7816, 0.893, 0.8865], ["O", 0.1619, 0.9286, 0.8141], ["Be", 0.8472, 0.3446, 0.3362], ["Be", 0.8296, 0.0337, 0.8721], ["Be", 0.2894, 0.1801, 0.5915], ["Si", 0.3913, 0.3643, 0.4627], ["O", 0.3571, 0.889, 0.416], ["O", 0.4352, 0.1552, 0.055], ["Si", 0.92, 0.752, 0.6133], ["O", 0.0059, 0.0482, 0.4842], ["Be", 0.0171, 0.2191, 0.205], ["O", 0.7396, 0.353, 0.4299], ["Be", 0.5907, 0.862, 0.234], ["Be", 0.3451, 0.9448, 0.5436], ["O", 0.7797, 0.6679, 0.7913], ["Be", 0.5673, 0.4034, 0.6232], ["Be", 0.7177, 0.9461, 0.026], ["Si", 0.1128, 0.0022, 0.9357], ["O", 0.742, 0.5829, 0.0155], ["O", 0.1107, 0.5953, 0.4956], ["Be", 0.2511, 0.9267, 0.7028], ["O", 0.5764, 0.3827, 0.063], ["Be", 0.438, 0.6363, 0.9043], ["O", 0.6121, 0.8389, 0.7156], ["Be", 0.3651, 0.325, 0.7692], ["O", 0.0866, 0.3246, 0.8606], ["Be", 0.134, 0.2322, 0.7646], ["O", 0.9673, 0.0377, 0.9221], ["O", 0.5456, 0.0745, 0.685], ["O", 0.0458, 0.1469, 0.6937], ["O", 0.6416, 0.129, 0.4625], ["O", 0.18, 0.7063, 0.8901], ["O", 0.8417, 0.9079, 0.0964], ["O", 0.1806, 0.5111, 0.7355], ["Be", 0.1104, 0.0931, 0.5707]]}, "structure_after_r2scan": {"lattice_angstrom": [[10.996, -0.015, 0.119], [-0.015, 11.007, -0.105], [0.119, -0.105, 10.851]], "sites_fractional": [["O", 0.4023, 0.747, 0.9924], ["O", 0.7164, 0.8076, 0.27], ["O", 0.611, 0.2258, 0.242], ["Be", 0.6815, 0.8304, 0.5891], ["O", 0.5972, 0.8758, 0.0717], ["O", 0.9958, 0.3041, 0.0971], ["Be", 0.9274, 0.6549, 0.8397], ["Be", 0.8167, 0.8952, 0.2425], ["O", 0.1707, 0.8843, 0.2727], ["Be", 0.2667, 0.6762, 0.0083], ["Be", 0.1873, 0.3722, 0.2022], ["Be", 0.7405, 0.2058, 0.9219], ["Be", 0.661, 0.7042, 0.3467], ["Si", 0.4009, 0.7447, 0.3922], ["Be", 0.4313, 0.0652, 0.1856], ["Be", 0.3105, 0.4168, 0.9811], ["Be", 0.1326, 0.781, 0.7765], ["O", 0.7894, 0.3782, 0.1963], ["Be", 0.7676, 0.561, 0.6731], ["Be", 0.3636, 0.7422, 0.6572], ["O", 0.0981, 0.9007, 0.044], ["Be", 0.856, 0.4198, 0.8468], ["O", 0.5235, 0.43, 0.4693], ["O", 0.9568, 0.5188, 0.8677], ["Be", 0.0731, 0.4564, 0.8156], ["Be", 0.1525, 0.4796, 0.5944], ["Be", 0.7404, 0.8195, 0.7691], ["Be", 0.0147, 0.5185, 0.2569], ["O", 0.79, 0.133, 0.7795], ["Be", 0.5658, 0.6537, 0.5567], ["Be", 0.8665, 0.3457, 0.0754], ["O", 0.8158, 0.8509, 0.6336], ["O", 0.3206, 0.0863, 0.2908], ["O", 0.4537, 0.4145, 0.7118], ["O", 0.2664, 0.2422, 0.7179], ["Be", 0.5026, 0.5424, 0.7471], ["Be", 0.8972, 0.0462, 0.0614], ["O", 0.1868, 0.1291, 0.9692], ["Be", 0.8165, 0.5233, 0.2626], ["O", 0.244, 0.0267, 0.5951], ["O", 0.3193, 0.5485, 0.9511], ["O", 0.944, 0.7218, 0.9766], ["O", 0.8729, 0.6172, 0.571], ["O", 0.3924, 0.8899, 0.6682], ["O", 0.6303, 0.2736, 0.6375], ["O", 0.1477, 0.2446, 0.2533], ["Be", 0.0072, 0.9177, 0.4226], ["O", 0.9254, 0.2179, 0.3339], ["Be", 0.5127, 0.944, 0.734], ["O", 0.4721, 0.9675, 0.9006], ["Be", 0.1364, 0.7244, 0.54], ["O", 0.4283, 0.6873, 0.5279], ["O", 0.3738, 0.9359, 0.1353], ["Be", 0.0993, 0.2915, 0.9976], ["Be", 0.9084, 0.0691, 0.2862], ["O", 0.6169, 0.5541, 0.6445], ["O", 0.278, 0.4535, 0.4992], ["Be", 0.8723, 0.6201, 0.0553], ["Be", 0.5014, 0.0986, 0.9412], ["O", 0.3827, 0.3127, 0.9146], ["O", 0.2152, 0.7718, 0.6473], ["O", 0.6501, 0.7406, 0.4907], ["O", 0.3499, 0.3162, 0.3259], ["Be", 0.2004, 0.748, 0.2398], ["Be", 0.896, 0.3635, 0.6179], ["O", 0.81, 0.4284, 0.7131], ["Be", 0.5091, 0.2864, 0.9872], ["Be", 0.6551, 0.3323, 0.1724], ["O", 0.2276, 0.342, 0.0657], ["Be", 0.6519, 0.454, 0.4048], ["O", 0.2769, 0.6771, 0.343], ["O", 0.0188, 0.4143, 0.5821], ["O", 0.3941, 0.6471, 0.7623], ["Be", 0.9747, 0.5233, 0.4955], ["O", 0.997, 0.7397, 0.7392], ["O", 0.5452, 0.0047, 0.2649], ["Be", 0.2099, 0.5448, 0.3922], ["Si", 0.4568, 0.8796, 0.0229], ["O", 0.9489, 0.9108, 0.2967], ["Be", 0.6239, 0.5012, 0.0108], ["Be", 0.3032, 0.2109, 0.008], ["O", 0.9931, 0.0783, 0.1652], ["Be", 0.8743, 0.8405, 0.979], ["O", 0.6917, 0.5623, 0.326], ["Be", 0.9487, 0.1743, 0.4649], ["O", 0.1921, 0.2001, 0.4826], ["O", 0.0225, 0.8068, 0.5112], ["O", 0.7727, 0.0426, 0.2808], ["O", 0.9262, 0.4737, 0.362], ["Be", 0.5428, 0.1662, 0.5731], ["O", 0.7656, 0.091, 0.0073], ["O", 0.5093, 0.7431, 0.2919], ["O", 0.4146, 0.2304, 0.5318], ["O", 0.1505, 0.4883, 0.2707], ["Be", 0.0614, 0.9373, 0.1927], ["Si", 0.251, 0.2043, 0.3446], ["Be", 0.2568, 0.5963, 0.8135], ["O", 0.9209, 0.58, 0.1745], ["O", 0.8078, 0.3308, 0.9462], ["O", 0.1735, 0.6944, 0.1148], ["Si", 0.6426, 0.1054, 0.314], ["Be", 0.9037, 0.1554, 0.6912], ["Be", 0.7223, 0.2472, 0.5233], ["O", 0.5932, 0.1993, 0.8933], ["O", 0.5624, 0.5688, 0.8923], ["Be", 0.6922, 0.6282, 0.8939], ["Be", 0.2972, 0.9453, 0.2818], ["Be", 0.0928, 0.7532, 0.0125], ["Be", 0.6354, 0.1704, 0.745], ["O", 0.8648, 0.2244, 0.5728], ["O", 0.7821, 0.8946, 0.8849], ["O", 0.1629, 0.93, 0.8143], ["Be", 0.8492, 0.345, 0.3381], ["Be", 0.8306, 0.0343, 0.873], ["Be", 0.2908, 0.1799, 0.5917], ["Si", 0.3922, 0.3643, 0.4631], ["O", 0.3604, 0.8881, 0.4131], ["O", 0.4325, 0.1562, 0.059], ["Si", 0.9221, 0.7521, 0.6103], ["O", 0.0108, 0.0485, 0.4761], ["Be", 0.0175, 0.216, 0.2078], ["O", 0.7431, 0.3563, 0.4369], ["Be", 0.591, 0.8584, 0.2306], ["Be", 0.3495, 0.9457, 0.5416], ["O", 0.7781, 0.6698, 0.7917], ["Be", 0.5669, 0.4028, 0.6227], ["Be", 0.7167, 0.9469, 0.0259], ["Si", 0.1115, 0.0046, 0.937], ["O", 0.7396, 0.5847, 0.0163], ["O", 0.1106, 0.594, 0.496], ["Be", 0.2513, 0.928, 0.7004], ["O", 0.576, 0.3856, 0.0671], ["Be", 0.4344, 0.6364, 0.9056], ["O", 0.6122, 0.841, 0.7151], ["Be", 0.367, 0.324, 0.7703], ["O", 0.0852, 0.3248, 0.8613], ["Be", 0.133, 0.2327, 0.763], ["O", 0.9672, 0.0384, 0.9231], ["O", 0.543, 0.076, 0.6863], ["O", 0.0455, 0.1462, 0.6918], ["O", 0.6406, 0.1322, 0.4627], ["O", 0.1781, 0.7074, 0.8892], ["O", 0.8396, 0.91, 0.0952], ["O", 0.1778, 0.5103, 0.7358], ["Be", 0.1129, 0.0929, 0.567]]}, "run_times": ["r²SCAN and HSE06 on the channel's crystal in our DFT code (8 atoms): 26 s on 16 vCPUs (Intel Xeon).", "melt, quench and vibrations of the glass with PET-MAD, 6 runs (145 atoms): 2,583 to 5,007 s each on 4 vCPUs (AMD EPYC).", "r²SCAN relaxation of the glass in our DFT code, 6 runs (145 atoms): 66 to 202 s each on 16 vCPUs (AMD EPYC).", "levels of the glass in our DFT code, once with HSE06 and twice with dielectric-dependent PBE0, 6 runs (145 atoms): 202 to 421 s each on 16 vCPUs (AMD EPYC, Intel Xeon).", "melt and quench of the insulator on the channel with PET-MAD, 10 runs (264 atoms): 854 to 2,635 s each on 16 vCPUs (AMD EPYC, Intel Xeon).", "r²SCAN relaxation of the stack in our DFT code, 10 runs (264 atoms): 91 to 209 s each on 16 vCPUs (AMD EPYC, Intel Xeon)."]}